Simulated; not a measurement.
{"formula": "Yb2Ti(BO3)2", "space_group": "C2/m", "property": "band gap", "method": {"name": "HSE06, without phonons or spin–orbit coupling", "program": "dft", "known_error": "In our tests on seven magnetic oxides of Ti or V, HSE06's gap was 0.9 to 2.2 eV wider than the measured one."}, "notes": ["Whether the gap is direct is judged in the zone of the magnetic cell, which is twice as large as the crystal's primitive cell and folds its bands.", "HSE06 can hold up moments and open a false gap in a compound that is really a metal, as many with one d electron or a mixed valence are.", "HSE06 with spin–orbit coupling isn't set up here for magnets.", "Spin–orbit coupling, which is left out, may change this gap.", "The remaining notes are on the crystal's structure and ground state.", "r²SCAN binds trivalent Yb too weakly, by about 0.6 eV for each Yb atom beyond its usual error, and divalent YbCl₂ by 0.4, in our tests against measurement.", "r²SCAN puts ytterbium's filled 4f states too high, so the real gap may be much wider than r²SCAN's.", "r²SCAN+U can choose the wrong magnetic order, or give one to a crystal that really has none."], "values": {"band_gap_eV": 1.85, "gap_type": "indirect", "least_direct_gap_eV": 1.91, "band_gap_with_spin_orbit_eV": null, "sizes_of_the_largest_moments_within_atomic_spheres_μB": {"Ti": 1.28}}, "structure": {"cell": {"a": 8.769, "b": 5.054, "c": 6.178, "beta": 119.15}, "sites": [["Yb", "4i", 0.2059, 0, 0.6861], ["Ti", "2a", 0, 0, 0], ["B", "4i", 0.4523, 0, 0.2476], ["O", "4i", 0.274, 0, 0.1363], ["O", "8j", 0.0462, 0.2653, 0.3083]], "relaxed_in": "r²SCAN+U (U = 1.4 eV on Ti)", "starting_structure": "a calculated one from the Open Quantum Materials Database"}, "ground_state": {"method": "r²SCAN+U", "program": "dft", "energy_above_hull_meV_per_atom": 135, "band_gap_eV": 0.24, "band_gap_with_spin_orbit_eV": 0.0, "magnetic_order": "antiferromagnetic"}, "notes_on_the_results": {"notes": ["The remaining notes are on the crystal's structure and ground state.", "The crystal's relaxation began in space group P-1 with 11 atoms in the primitive cell, and ended within 0.03 Å of the higher symmetry of space group C2/m."]}, "run_times": {"this_property": ["HSE06 single point with band energies, 2 runs (22 atoms, 36 k-points, spin-polarised): 8.1 min (bands at 6 k-points) and 15 min (bands at 7 k-points) on 16 vCPUs."]}}